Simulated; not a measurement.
{"formula": "Rb3SrCd2F9", "space_group": "P-3m1", "property": "effective masses", "method": {"name": "r²SCAN without spin–orbit coupling or phonons, as the bare bands' conductivity masses, averaged over each edge's carriers at 300 K", "program": "The DFT code and BoltzTraP2 26.3.1", "known_error": "In our tests against HSE06 with spin–orbit coupling, r²SCAN's mean masses were 8% off for the electrons of 12 semiconductors and 13% off for the holes of nine, which were mostly too light."}, "notes": ["A carrier's mass is the harmonic mean over directions.", "The distance to the next band is the least at one k-point, among the states within 0.1 eV of the edge.", "The remaining notes are on the crystal's structure and ground state.", "The gap of a halide in r²SCAN is typically 25 to 35% too narrow, by our tests."], "values": {"electron_mass_mₑ": 0.52, "electron_masses_by_direction_mₑ": {"in the ab plane": 0.5, "along c": 0.57}, "electron_density_of_states_mass_mₑ": 0.52, "effective_density_of_conduction_states_at_300_K_per_cm3": 9.4e+18, "conduction_bottom_at": "Γ", "distance_to_the_next_conduction_band_eV": 2.5, "hole_mass_mₑ": 1.8, "hole_masses_by_direction_mₑ": {"in the ab plane": 1.8, "along c": 1.9}, "hole_density_of_states_mass_mₑ": 10, "effective_density_of_valence_states_at_300_K_per_cm3": 7.9e+20, "valence_top_at": "L", "distance_to_the_next_valence_band_eV": 0.0}, "structure": {"cell": {"a": 6.355, "c": 7.909}, "sites": [["Rb", "1a", 0, 0, 0], ["Rb", "2d", "1/3", "2/3", 0.3098], ["Sr", "1b", 0, 0, 0.5], ["Cd", "2d", "1/3", "2/3", 0.8397], ["F", "3e", 0.5, 0, 0], ["F", "6i", 0.1698, 0.8302, 0.6806]], "relaxed_in": "r²SCAN", "starting_structure": "a calculated one from the Alexandria database"}, "ground_state": {"method": "r²SCAN", "program": "dft", "energy_above_hull_meV_per_atom": 30, "magnetic_order": "none"}, "notes_on_the_results": {"notes": ["The valence band comes within 0.02 eV of its top at Γ too."]}, "run_times": {"this_property": ["r²SCAN single point with band energies (15 atoms, 36 k-points, bands at 31 k-points): 12 s on 4 vCPUs (Intel Xeon).", "r²SCAN single point with band energies, 4 runs (15 atoms, 36 k-points): from 18 s to 26 s (both of those: bands at 320 k-points) on 16 vCPUs (Intel Xeon), summing to 91 s.", "BoltzTraP2, band interpolation and Boltzmann transport (15 atoms, 3 bands, 461 irreducible k-points): 4 s on 4 vCPUs (Intel Xeon).", "Together these used 25 vCPU-minutes."]}}